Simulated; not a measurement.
{"formula": "C13H8N4S4", "space_group": "C2/c", "property": "spin–orbit splittings at the band edges", "method": {"name": "r²SCAN with spin–orbit coupling", "program": "dft", "known_error": "In our tests on 11 semiconductors with no atom heavier than tellurium, r²SCAN's split-off energies were typically 5% under the measured ones (in Carrier and Wei, arXiv:cond-mat/0403409), while its gaps are usually too narrow, and its spin splittings have had only one test against measurement (Sakano et al., arXiv:1205.3005)."}, "notes": ["The bands, and so the gap, were made self-consistent with spin–orbit coupling, with no atom moved.", "The crystal has an inversion, which with time reversal keeps every level twofold, so no band's spins are split.", "Coordinates of k are in the reciprocal axes of the conventional cell.", "The remaining notes are on the crystal's structure and ground state.", "In a crystal of molecules, the gap in r²SCAN+rVV10 was typically 35 to 45% narrower than by G₀W₀ in our tests."], "structure": {"cell": {"a": 12.501, "b": 6.911, "c": 16.263, "beta": 95.56}, "sites": [["C", "4e", 0, 0.0947, 0.25], ["C", "8f", 0.0039, 0.039, 0.8256], ["C", "8f", 0.0989, 0.227, 0.2541], ["C", "8f", 0.1082, 0.4515, 0.5711], ["C", "8f", 0.2002, 0.0674, 0.3924], ["C", "8f", 0.2138, 0.4642, 0.5481], ["C", "8f", 0.2322, 0.4767, 0.9676], ["H", "8f", 0.0457, 0.174, 0.8153], ["H", "8f", 0.0771, 0.0754, 0.6596], ["H", "8f", 0.09, 0.3511, 0.2946], ["H", "8f", 0.1121, 0.2792, 0.1927], ["N", "8f", 0.0242, 0.4441, 0.5956], ["N", "8f", 0.248, 0.071, 0.0977], ["S", "8f", 0.0707, 0.0605, 0.4203], ["S", "8f", 0.2236, 0.1081, 0.2912]], "relaxed_in": "r²SCAN+rVV10", "starting_structure": "a measured one from the Crystallography Open Database"}, "values": {"r²SCAN_gap_without_the_coupling_eV": 2.5, "r²SCAN_gap_with_the_coupling_eV": 2.5, "valence_top_at": "near k = (0, 0.25, 0)", "conduction_bottom_at": "Γ", "valence_spin_splitting_meV": 0, "valence_spin_splitting_coefficient_α_eV_Å": 0, "conduction_spin_splitting_meV": 0, "conduction_spin_splitting_coefficient_α_eV_Å": 0}, "ground_state": {"method": "r²SCAN+rVV10", "program": "dft", "energy_above_hull_meV_per_atom": 343, "magnetic_order": "none"}, "notes_on_the_results": {"notes": ["Without the coupling, neither edge is a threefold level that lies clear of the other bands, so no split-off energy is given.", "The remaining notes are on the crystal's structure and ground state.", "Its volume ends 6% smaller than in the measured structure from which it began. The calculation leaves out thermal and zero-point expansion."]}, "run_times": {"this_property": ["r²SCAN single point, 2 runs (58 atoms): 15 s (16 k-points) and 24 s (72 k-points) on 16 vCPUs (Intel Xeon).", "r²SCAN single point with band energies, 2 runs (58 atoms, 16 k-points): 13 s (bands at 16 k-points) and 44 s (bands at 53 k-points) on 16 vCPUs (Intel Xeon).", "r²SCAN+SOC single point with band energies (58 atoms, 16 k-points, with a search for the band edges over many further k-points): 44 s on 16 vCPUs (Intel Xeon).", "Together these used 37 vCPU-minutes."]}}